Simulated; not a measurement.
{"property": "binding energies and charge levels of a defect pair", "host": "rhombohedral LaAlO₃", "formula": "LaAlO3", "space_group": "R-3c", "defect": "Ca on a site of La next to Sr on a site of La", "symbol": "Ca_La–Sr_La", "method": "The defects' values and the gaps are calculated by DFT, and not measured. The main ones are the hybrid HSE06's, with PBE0's and r²SCAN's beside them where those were obtained. The program is the DFT code, a plane-wave PAW code, at 420 eV, with one mean-value k-point in each supercell. In every functional the cell is held at r²SCAN's lattice, and the host's sites and the distances between them are r²SCAN's. At each charge r²SCAN relaxed many starts in the small cell (sites, bonds made or broken, spins and random moves), and the best of those in the main cell. HSE06 then relaxed the best few at the charges that might be stable, with further starts where a carrier might settle on one atom. PBE0, whose gap is wider, relaxed HSE06's lowest states again. Charged cells have Kumagai and Oba's correction (Phys. Rev. B 89, 195205), by our own code, with the static permittivity. Band edges are the perfect crystal's in the same functional, a hybrid's from a coarse mesh plus r²SCAN's change to a fine one, and they aren't shifted to the measured gap. HSE06 also relaxed the pair's best r²SCAN state with more holes in bonds between anions. That wasn't done for its separate parts, so its bindings at positive charges and with the lowest Fermi level are null. r²SCAN's values, in either cell, are of its own lowest states, which may lack those bonds. Some of the pair's states weren't run in PBE0 or the large cell. A hybrid's band edges have the atoms where its own relaxed perfect supercell has them. As a check of the size, r²SCAN's lowest structures were relaxed again in the large cell. There is no spin–orbit coupling, dispersion term or vibrational energy. Each run's spin is collinear and fixed. Open shells with no net spin were tried only on dangling bonds in a covalent crystal, or where some moments had turned over by themselves. Holes on separate anions were mostly tried only with parallel spins, so their net spin is undecided.", "known_error": "Against 60 measured levels of pairs, most of them in Si and none a deep one in an oxide, this method's HSE06 missed by 0.09 eV on average and by at most 0.42, so close levels or spins may be in the wrong order, and 14 of the 60 came out metastable or at or beyond a band's edge. Against 18 measured binding energies HSE06 missed by 0.21 eV on average and by at most 0.74, nearly always binding too strongly. Other functionals' values weren't checked against measurements. Levels in wide-gap oxides and nitrides are probably less sure, since they move with the share of exact exchange. The large cell moved about 95% of r²SCAN's levels and bindings by 0.09 eV or less, though it tends to move a layered host's further. Searching 61 defects again, with three times the random moves, found a lower state in HSE06 for 5 of them, by 0.2 to 0.5 eV, and at 7 of 183 stable charges.", "definitions": "The two parts are nearest neighbours of their kinds of site, and an interstitial lies beside its partner or on an atom beside it. A binding energy is the separate parts' energy less the pair's, so it's positive where they attract. At a fixed charge the parts share it in the cheapest way that their counted states allow, which may leave a hole (h⁺) or an electron (e⁻) to the crystal. At a given Fermi level each has its own stable charge, and electrons come and go at that level. A neutral defect is the lowest of its neutral state and its charged ones with their carriers given to the crystal, at the band's edge or self-trapped. Each charge has the lowest sites, shape and spin that were found for it, so a level may join states on unlike sites. Levels are thermodynamic. Stable charges, structures and unlabelled values are HSE06's. A level at or just beyond an edge is of a localised state, and may lie inside the real gap, above all where HSE06's is too narrow. Another functional's values are for the same charges, from its own valence band, and may lie outside its own gap. They're left out where no such state was obtained in it, or its lowest isn't counted. A state isn't counted if a carrier has over 30% of its weight spread on the far half of the atoms, so shallow, hydrogen-like levels are missing, and such a donor or acceptor shows as charged across the gap. Nor is one in which the host breaks down at an extreme charge, by joining its anions with more holes than the parts bring or by further atoms leaving their sites, though most that have a milder charge's shape do count, as do most pairs with v_O at +2. Such states weren't searched in full. A state's energy is its cell's less the perfect cell's, with its electrons exchanged at the valence band's top and no reservoir for its atoms. Its nearest atoms are in Å from its middle. An atom's moment is the spin in its share of the cell, which can be a neighbour's dangling bond's. A small v is a vacancy.", "notes_with_values_in_HSE06_unless_they_name_another_method": ["Some of these results are doubtful; see the notes after them."], "band_gap_eV": {"HSE06": 5.46, "PBE0": 6.2, "r2SCAN": 4.4}, "binding_energies": {"at_fixed_charge": [{"reaction": "Ca_La(+1) + Sr_La(0) → Ca_La–Sr_La(+1)", "binding_eV": null}, {"reaction": "Ca_La(0) + Sr_La(0) → Ca_La–Sr_La(0)", "binding_eV": {"HSE06": 0.62}}, {"reaction": "Ca_La(-1) + Sr_La(-1) → Ca_La–Sr_La(-2)", "binding_eV": {"HSE06": -0.15, "PBE0": -0.15, "r2SCAN": -0.15, "r2SCAN_in_the_large_cell": -0.14}}], "by_fermi_level_in_HSE06": [{"fermi_level": "the valence band's top", "reaction": "Ca_La(+1) + Sr_La(+1) + e⁻ → Ca_La–Sr_La(+1)", "binding_eV": null}, {"fermi_level": "mid-gap", "reaction": "Ca_La(-1) + Sr_La(-1) → Ca_La–Sr_La(-2)", "binding_eV": {"HSE06": -0.15}}, {"fermi_level": "the conduction band's bottom", "reaction": "Ca_La(-1) + Sr_La(-1) → Ca_La–Sr_La(-2)", "binding_eV": {"HSE06": -0.15}}], "between_neutral_defects_in_HSE06": {"binding_eV": {"HSE06": 0.62}, "with_their_carriers_in_the_crystal": []}, "further_apart_in_r2SCAN": {"charge": -2, "about": "Some pairings beyond nearest neighbours, on the nearest pair's kinds of site, each relaxed once at its spin, with no search. A negative energy means that it's bound more strongly.", "pairings": [{"sites_apart_Å": 5.36, "energy_above_the_nearest_pair_eV": {"r2SCAN": -0.04}}, {"sites_apart_Å": 5.37, "energy_above_the_nearest_pair_eV": {"r2SCAN": -0.04}}, {"sites_apart_Å": 5.37, "energy_above_the_nearest_pair_eV": {"r2SCAN": -0.03}}]}}, "stable_charges_in_HSE06": [1, 0, -2], "charge_transition_levels": [{"transition": "(+1/0)", "above_valence_band_eV": {"HSE06": 0.15}, "below_conduction_band_in_HSE06_eV": 5.31}, {"transition": "(0/-2)", "above_valence_band_eV": {"HSE06": 0.63}, "below_conduction_band_in_HSE06_eV": 4.84}], "levels_of_metastable_charges_between": [{"transition": "(0/-1)", "above_valence_band_eV": {"HSE06": 0.8}, "below_conduction_band_in_HSE06_eV": 4.67}, {"transition": "(-1/-2)", "above_valence_band_eV": {"HSE06": 0.46, "PBE0": 0.83}, "below_conduction_band_in_HSE06_eV": 5.0}], "parts_alone": {"Ca_La": {"stable_charges_in_HSE06": [1, 0, -1], "charge_transition_levels": [{"transition": "(+1/0)", "above_valence_band_eV": {"HSE06": 0.13, "PBE0": 0.49}, "below_conduction_band_in_HSE06_eV": 5.33}, {"transition": "(0/-1)", "above_valence_band_eV": {"HSE06": 0.27, "PBE0": 0.63}, "below_conduction_band_in_HSE06_eV": 5.2}]}, "Sr_La": {"stable_charges_in_HSE06": [1, 0, -1], "charge_transition_levels": [{"transition": "(+1/0)", "above_valence_band_eV": {"HSE06": 0.11, "PBE0": 0.47}, "below_conduction_band_in_HSE06_eV": 5.36}, {"transition": "(0/-1)", "above_valence_band_eV": {"HSE06": 0.22, "PBE0": 0.58}, "below_conduction_band_in_HSE06_eV": 5.24}]}}, "states": [{"method": "HSE06", "charge": 2, "stable_for_fermi_levels_eV": null, "net_spin_μB": 4, "structure": "One Ca lies on a 12-fold site of La, with 12 O at 2.41 to 3.01 Å. One Sr lies on a 12-fold site of La, with 12 O at 2.58 to 2.86 Å. Those two atoms are 3.93 Å apart. Its largest moments, in μB, are 0.62 on O, 0.59 on O, 0.56 on O, 0.54 on O, 0.24 on O and 0.17 on O.", "energy_eV": {"HSE06": 7153.343}, "of_which_Kumagai_Oba_correction_eV": -0.166}, {"method": "HSE06", "charge": 1, "stable_for_fermi_levels_eV": [0.0, 0.15], "net_spin_μB": 1, "structure": "One O lies between the sites, with 1 O at 1.48 Å, 1 Al at 1.88 Å, 1 Ca at 2.28 Å and 1 La at 2.46 Å. One Ca lies 0.32 Å from a 12-fold site of La, with 10 O at 2.28 to 2.85 Å. One Sr lies on a 12-fold site of La, with 12 O at 2.55 to 2.93 Å. A 6-fold site of O is empty, 1.11 Å from the O, 2.79 Å from the Ca and 4.61 Å from the Sr. Its largest moments, in μB, are 0.59 on O and 0.13 on O.", "energy_eV": {"HSE06": 7152.796}, "of_which_Kumagai_Oba_correction_eV": -0.134, "nearest_atoms": ["O 0.16 1.00 0.10", "Ca 1.42 -0.64 -0.86", "Sr -1.53 -2.07 1.47", "O -0.17 0.24 1.33", "Al -1.69 1.06 0.40", "Al 1.34 2.70 -1.90", "O 3.76 -0.47 -0.72", "O 2.47 -1.40 -2.91", "La 1.26 2.66 1.54", "O -0.28 3.16 -2.75", "O -0.06 -2.66 -0.73", "O -4.07 -2.02 1.47", "O 0.98 4.05 -0.66", "O -1.78 -0.46 -0.74", "O 1.32 1.08 -2.79", "O -0.18 -4.27 1.47", "O -2.61 2.05 -0.79", "O -1.33 2.62 1.45", "O 2.64 -2.95 -0.72", "O 1.35 -2.01 1.40", "O -0.07 -1.32 3.58", "O -1.63 -3.58 3.68", "O -0.25 -1.10 -2.92", "O -2.77 -2.97 -0.76", "O -2.77 -1.08 3.69", "O 2.66 2.05 -0.75"], "next_state_found": {"method": "HSE06", "higher_by_eV": {"HSE06": 0.54}, "net_spin_μB": 3, "structure": "One Ca lies on a 12-fold site of La, with 12 O at 2.41 to 3.01 Å. One Sr lies on a 12-fold site of La, with 12 O at 2.52 to 2.89 Å. Those two atoms are 3.99 Å apart. Its largest moments, in μB, are 0.64 on O, 0.59 on O, 0.58 on O, 0.22 on O, 0.15 on O and 0.12 on O."}}, {"method": "HSE06", "charge": 0, "stable_for_fermi_levels_eV": [0.15, 0.63], "net_spin_μB": 0, "structure": "One O lies between the sites, with 1 O at 1.48 Å, 1 Al at 1.88 Å, 1 Ca at 2.29 Å and 1 La at 2.47 Å. One Ca lies 0.32 Å from a 12-fold site of La, with 10 O at 2.29 to 2.89 Å. One Sr lies on a 12-fold site of La, with 12 O at 2.55 to 2.95 Å. A 6-fold site of O is empty, 1.08 Å from the O, 2.82 Å from the Ca and 4.57 Å from the Sr.", "energy_eV": {"HSE06": 7152.95}, "of_which_Kumagai_Oba_correction_eV": 0, "nearest_atoms": ["O 0.17 1.02 0.09", "Ca 1.37 -0.70 -0.82", "Sr -1.48 -2.05 1.44", "O -0.15 0.25 1.31", "Al -1.69 1.07 0.40", "Al 1.35 2.72 -1.89", "O 3.74 -0.46 -0.71", "O -0.04 -2.65 -0.73", "O 2.47 -1.39 -2.90", "La 1.27 2.67 1.55", "O -0.28 3.16 -2.73", "O 0.98 4.06 -0.64", "O -0.18 -4.24 1.49", "O -4.05 -2.00 1.47", "O -1.79 -0.42 -0.75", "O 2.65 -2.93 -0.71", "O 1.33 1.10 -2.79", "O -1.31 2.63 1.46", "O -2.62 2.08 -0.78", "O 1.43 -2.01 1.50", "O -0.24 -1.10 -2.91", "O -0.06 -1.30 3.59", "O -2.76 -2.96 -0.75", "O -1.62 -3.57 3.69", "O 2.67 2.07 -0.74", "La -1.50 1.02 -2.94"], "next_state_found": {"method": "HSE06", "higher_by_eV": {"HSE06": 0.52}, "net_spin_μB": 2, "structure": "One Ca lies on a 12-fold site of La, with 12 O at 2.40 to 3.01 Å. One Sr lies on a 12-fold site of La, with 12 O at 2.53 to 2.88 Å. Those two atoms are 3.99 Å apart. Its largest moments, in μB, are 0.61 on O, 0.59 on O, 0.21 on O and 0.12 on O."}}, {"method": "HSE06", "charge": -1, "stable_for_fermi_levels_eV": null, "net_spin_μB": 1, "structure": "One Ca lies on a 12-fold site of La, with 12 O at 2.44 to 2.98 Å. One Sr lies on a 12-fold site of La, with 12 O at 2.54 to 2.92 Å. Those two atoms are 3.81 Å apart. Its largest moments, in μB, are 0.55 on O and 0.28 on O.", "energy_eV": {"HSE06": 7153.747}, "of_which_Kumagai_Oba_correction_eV": 0.253}, {"method": "HSE06", "charge": -2, "stable_for_fermi_levels_eV": [0.63, 5.46], "net_spin_μB": 0, "structure": "One Ca lies on a 12-fold site of La, with 12 O at 2.49 to 2.93 Å. One Sr lies on a 12-fold site of La, with 12 O at 2.55 to 2.90 Å. Those two atoms are 3.71 Å apart.", "energy_eV": {"HSE06": 7154.206}, "of_which_Kumagai_Oba_correction_eV": 0.626, "nearest_atoms": ["Ca -1.32 -0.76 1.07", "Sr 1.32 0.76 -1.07", "O -0.12 1.42 1.15", "O -0.11 -2.93 1.11", "O -3.83 -0.77 1.08", "O 0.06 2.98 -1.09", "O 0.07 -1.48 -1.13", "O 3.90 0.75 -1.06", "O -1.54 0.77 -1.08", "O 1.54 -0.79 1.12", "O 0.10 -0.17 3.31", "O -0.12 0.15 -3.30", "O -2.62 -1.74 -1.12", "O -2.61 0.15 3.30", "O 2.61 -0.16 -3.29", "O 2.61 1.73 1.15", "O 1.52 2.36 -3.32", "O -1.53 -2.36 3.34", "O 2.78 -1.74 -1.09", "O 2.78 3.26 -1.10", "O -2.80 1.75 1.11", "O -2.80 -3.28 1.12", "Al -1.34 -0.78 -2.16", "Al 1.31 -2.31 0.01", "Al -1.33 2.30 0.01", "Al 1.32 0.76 2.18"]}], "search": {"charges_tried": [-4, -3, -2, -1, 0, 1, 2], "r2SCAN_relaxations_in_the_small_cell": 234, "r2SCAN_relaxations_in_the_main_cell": 27, "HSE06_relaxations": 43}, "host_crystal": {"lattice": "relaxed in r²SCAN", "primitive_cell_Å": ["-2.6840 1.5496 4.3700", "-2.6840 -1.5496 -4.3700", "0.0000 -3.0992 4.3700"], "atoms_Å": ["La -2.6840 -1.5496 -1.0925", "La -2.6840 -1.5496 5.4625", "Al 0.0000 0.0000 0.0000", "Al -2.6840 -1.5496 2.1850", "O -2.8458 0.0000 3.2775", "O -2.5221 -3.0992 1.0925", "O -3.9450 -2.4646 3.2775", "O -1.4229 -0.6346 1.0925", "O -1.2610 -2.1842 3.2775", "O -4.1069 -0.9150 1.0925"], "static_permittivity_in_r2SCAN_xx_yy_zz": [25.7, 25.7, 28.8], "supercells": {"small": {"atoms": 80, "nearest_image_Å": 10.7}, "main": {"atoms": 160, "nearest_image_Å": 13.1, "matrix": [[-1, 1, -1], [-1, 1, 3], [3, 1, -1]], "k_point": [0.23, -0.23, -0.25]}, "large": {"atoms": 330, "nearest_image_Å": 16.1}}}, "notes_on_the_results": {"notes_with_values_in_HSE06_unless_they_name_another_method": ["Ca_La–Sr_La(+1) has more of the host's atoms off their sites than at -2, so its further carriers may be held by the rearranged host as much as by the defect.", "Ca_La–Sr_La(+1) wasn't searched in full, and its shape wasn't carried to further charges.", "Ca_La–Sr_La(0) has more of the host's atoms off their sites than at -2, so its further carriers may be held by the rearranged host as much as by the defect."]}, "run_times": ["search of many r²SCAN relaxations, four at a time, in the small cell, 9 runs (80 atoms): 466 to 1,157 s each on 16 vCPUs (AMD EPYC, Intel Xeon).", "r²SCAN relaxation, in the main cell, 31 runs: 46 to 306 s each on 8 vCPUs (AMD EPYC, Intel Xeon).", "HSE06 band edges, in the primitive cell (10 atoms): 12 s on 32 vCPUs (AMD EPYC).", "r²SCAN band edges, in the primitive cell, 2 runs (10 atoms): 6 to 11 s each on 32 vCPUs (AMD EPYC).", "HSE06 relaxation, in the main cell, 38 runs: 6 to 40 s each on one H100.", "r²SCAN relaxation, in the large cell, 4 runs: 5 to 13 s each on one H100.", "PBE0 relaxation, in the main cell, 6 runs: 6 to 19 s each on one H100.", "PBE0 band edges, in the primitive cell (10 atoms): 12 s on 32 vCPUs (AMD EPYC).", "HSE06 relaxation, in the main cell, 6 runs: 462 to 1,289 s each on 16 vCPUs (Intel Xeon).", "HSE06 band edges, in the primitive cell (10 atoms): 35 s on 16 vCPUs (Intel Xeon).", "PBE0 band edges, in the primitive cell (10 atoms): 26 s on 16 vCPUs (Intel Xeon)."]}